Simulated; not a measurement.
{"formula": "Sn3As2Te6", "space_group": "R-3m", "property": "electric field gradients and quadrupole couplings", "method": {"name": "r²SCAN+rVV10", "program": "dft", "known_error": "In our tests on 74 crystals, 83 quadrupole couplings of various elements lay typically 10% from the measured ones, and within 25% four times in five, though small ones can be far off."}, "notes": ["The gradients are for atoms at rest. Vzz is the tensor's principal value of largest size. A coupling is the size of eQVzz/h, for the isotope's tabulated quadrupole moment Q (Stone, IAEA, INDC(NDS)-0833, 2021). A site's number counts its element's sites in the structure's order.", "Spin–orbit coupling is left out, which can move the gradients at and beside Sn and Te. In our tests it moved some heavy elements' by next to nothing, and Bi's in Bi₂Se₃ by over half."], "caution": "The crystal's structure or ground state is in some doubt; see the notes after the results.", "structure": {"cell": {"a": 4.28, "c": 62.025}, "sites": [["Sn", "3a", 0, 0, 0], ["Sn", "6c", 0, 0, 0.2711], ["As", "6c", 0, 0, 0.4547], ["Te", "6c", 0, 0, 0.0923], ["Te", "6c", 0, 0, 0.1886], ["Te", "6c", 0, 0, 0.3642]], "relaxed_in": "r²SCAN+rVV10", "starting_structure": "a guess, made by putting other elements into another crystal's structure, and relaxing or resizing it with learned potentials"}, "values": {"sites": {"Sn1": {"Vzz_1e21_V_per_m2": 0.154, "asymmetry": 0.0}, "Sn2": {"Vzz_1e21_V_per_m2": 0.167, "asymmetry": 0.0}, "As": {"Vzz_1e21_V_per_m2": -3.18, "asymmetry": 0.0, "Vzz_axis": "along c", "isotope": "75As", "quadrupole_coupling_size_MHz": 23.9, "highest_NQR_line_MHz": 12.0}, "Te1": {"Vzz_1e21_V_per_m2": 5.86, "asymmetry": 0.0}, "Te2": {"Vzz_1e21_V_per_m2": -15.1, "asymmetry": 0.0}, "Te3": {"Vzz_1e21_V_per_m2": 9.37, "asymmetry": 0.0}}}, "ground_state": {"method": "r²SCAN+rVV10", "program": "dft", "energy_above_hull_meV_per_atom": 34, "magnetic_order": "none"}, "notes_on_the_results": {"notes": ["By Löwdin's projections, As's p orbital along the axis of Vzz holds 1.04 electrons, and the two across it 0.99 each on average. These counts move charge from anions to cations, so they compare only between sites with like neighbours, and to about 0.03 electron. In our tests an imbalance of under 0.2 electron followed the gradient poorly.", "The remaining notes are on the crystal's structure and ground state.", "In r²SCAN+rVV10, a gap as narrow as this crystal's is often half the real one, or less.", "Spin–orbit coupling takes the ground state's density of states at the Fermi level from 0.00 to 0.03 per eV per atom."]}, "run_times": {"this_property": ["r²SCAN+rVV10 single point with electric field gradients (11 atoms, 169 k-points): 27 s on 4 vCPUs (AMD EPYC).", "r²SCAN+rVV10 single point (11 atoms, 169 k-points): 33 s on 4 vCPUs (AMD EPYC).", "Together these used 4.0 vCPU-minutes."]}}